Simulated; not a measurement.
{"step": "H2O* → OH* + H*", "covered_by": "N(CH3)2*, 4 in the cell, or 3.6 a nm²", "face": "Mo(321)", "about": "Part of a network of reactions for the thermal atomic layer deposition of Mo on itself. The slab was cut from the crystal at rev-vdW-DF2's lattice (a = 3.149 Å), and is 8.2 Å thick, with its lowest 45% of atoms held. It has narrow (110) terraces, between close-packed steps. In rev-vdW-DF2's tests of this slab with Cl, CO and an adatom, a finer k-mesh than the energies' moved an energy of adsorption by up to 0.02 eV (0.9%), a wider cell (where the site was the same) by 0.010 eV (0.5%), and more held layers by 0.007 eV (0.4%), where the percentages are of those energies' mean size.", "method": "Plane-wave PAW DFT in our DFT code. rev-vdW-DF2 made the structures and vibrations, from starts that learned potentials proposed, and r²SCAN+rVV10, optB88-vdW and RPBE are single points on those structures. optB88-vdW is close kin to rev-vdW-DF2, so their agreement shows little. RPBE has no dispersion, so it binds large fragments too weakly, to the slab and to each other. A star marks what is adsorbed. Energies are electronic, with no zero-point energy unless they say so. PET-MAD ran with D3 dispersion. The slab is Mo66, with its lowest 30 atoms held, in a cell of 1.11 nm² by 25 Å, with a dipole correction. Its k-mesh is 2×2 shifted for structures and 3×3 for energies, which are extrapolated from a Gaussian smearing of 0.2 eV. Each energy had a search for lower electronic states. rev-vdW-DF2's also tested for a magnet, and the other methods have spin only where it found one. In a bond or a structure the slab's atoms are marked (s) and the layer's (l), and z is from the slab's highest atom under the layer alone. Atoms count as bonded within 1.22 times the sum of their covalent radii plus 0.1 Å, and hollows of different stacking aren't told apart. Wavenumbers are with the slab held still, so by the reduced mass the stretch of a bond to one of its atoms is too low, by up to about half where that atom is much the lighter. The layer is held still too, so the stretch of a heavy atom's bond to one of its light atoms can be several times too low. The layer's copies are spectators, and whatever the equation names is added to them. Every structure has that same count, which stay whole on the slab but are arranged anew, and its energy is taken against the layer alone, as its own search arranged it, which needn't be the lowest way. What is added can squeeze the spectators into the rest of a small cell, which can cost more than on a wide face at this coverage. Only a metal atom that is added, bare or in a complex, may bond to spectators, and not if one of its ligands is their like. Any other bond to one counts as another species, and so as another step. Whether such a layer would form, or last at a process's temperature, isn't tested here. Each reactant and product is at its lowest found, in a cell of its own with the whole layer.", "the_layer_alone_in_rev-vdW-DF2": {"copies_by_their_bonds": {"N to 2 Mo": 4}}, "search": "The learned potential PET-MAD began 18 scans and 40 guesses with the bonds half made, tried tops in 112 further arrangements of the spectators, and refined the lowest. DFT tried 3 of its lowest paths, and a lower one may exist. Moves between sites, of the spectators too, are taken to be faster than the step.", "known_errors": ["Against 15 barriers of small molecules on Ru, Rh, Ir and NiAl, derived from measurements (three are those of functionals that match molecular beams, one of them RPBE), the mean absolute error was 0.41 eV (46% of the mean size) in rev-vdW-DF2, 0.50 (55%) in r²SCAN+rVV10, 0.35 (39%) in optB88-vdW and 0.16 (18%) in RPBE. On average rev-vdW-DF2 put the 7 from the gas 0.56 eV (77%) too low, the 5 splittings on the surface 0.29 eV (31%) too low and the 3 recombinations 0.28 eV (22%) too high. In rev-vdW-DF2, 29 differences between them of over 0.2 eV (0.87 on average) were 58% off, and 86% had the right sign. So rev-vdW-DF2 missed our pass mark (0.2 eV and 25%, with differences under 50% off and 85% right in sign). RPBE met it. Trends between faces are barely tested. No measured case had a halogen, a precursor or a large ligand, or was on Mo or a silicide.", "That check is of clean faces. Among spectators only two values were checked, water's binding among O on Ru and CO's barrier to burning among O on Rh (with 0.44 of a layer, against the measured 0.5), and the mean absolute error was 0.18 eV (20% of the mean size) in rev-vdW-DF2, 0.33 (37%) in r²SCAN+rVV10, 0.18 (21%) in optB88-vdW and 0.27 (30%) in RPBE. These are too few for a pass.", "A lower arrangement may exist. A fragment that is no step's reactant has seldom had such a start.", "Of 161 random states and tops on covered faces, a search twice as long from another seed found one lower by over 0.1 eV for 29 (18%), by 1.12 eV at most, and only a higher one for 25. It found one for 1 of the 2 that had none.", "In 14 random cases with no spin in the narrower cells, VASP's r²SCAN+rVV10 gave the saddles' heights over their two ends within 0.008 eV of this program's on average (1.0% of their mean size), and 0.04 eV at worst."], "outcome": "The top is a saddle that was converged on DFT's forces, with a negative curvature along its mode. DFT relaxations from its two sides gave the structures before and after it. Those could stop at 0.05 eV/Å, so either may be a shelf and no true minimum.", "top_above_the_reactants_eV": {"covered": {"rev-vdW-DF2": 0.3, "r²SCAN+rVV10": 0.32, "optB88-vdW": 0.32, "RPBE": 0.45, "range": "0.15 eV, 43% of their mean size (0.02 eV without RPBE)"}, "clean": {"rev-vdW-DF2": 0.36, "r²SCAN+rVV10": 0.39, "optB88-vdW": 0.38, "RPBE": 0.54}}, "top_above_the_free_molecule_eV": {"covered": {"rev-vdW-DF2": -0.22, "r²SCAN+rVV10": -0.31, "optB88-vdW": -0.21, "RPBE": 0.53, "range": "0.84 eV, 265% of their mean size (0.10 eV without RPBE)", "signs": "differ, but only by RPBE's"}, "clean": {"rev-vdW-DF2": -0.49, "r²SCAN+rVV10": -0.58, "optB88-vdW": -0.47, "RPBE": 0.07}}, "top_above_the_products_eV": {"covered": {"rev-vdW-DF2": 2.12, "r²SCAN+rVV10": 2.41, "optB88-vdW": 2.15, "RPBE": 2.08, "range": "0.33 eV, 15% of their mean size (0.29 eV without RPBE)"}, "clean": {"rev-vdW-DF2": 2.08, "r²SCAN+rVV10": 2.3, "optB88-vdW": 2.15, "RPBE": 2.2}}, "reaction_energy_eV": {"covered": {"rev-vdW-DF2": -1.82, "r²SCAN+rVV10": -2.09, "optB88-vdW": -1.83, "RPBE": -1.63, "range": "0.46 eV, 25% of their mean size (0.27 eV without RPBE)", "signs": "agree"}, "clean": {"rev-vdW-DF2": -1.72, "r²SCAN+rVV10": -1.91, "optB88-vdW": -1.76, "RPBE": -1.67}}, "rise_of_the_top_from_the_clean_face_eV": {"rev-vdW-DF2": 0.27, "r²SCAN+rVV10": 0.28, "optB88-vdW": 0.25, "RPBE": 0.46, "range": "0.21 eV, 67% of their mean size (0.03 eV without RPBE)", "signs": "agree"}, "rates": {"about": "By transition-state theory, at kT/h over the highest in free energy of the top and the two sides, with no tunnelling, diffusion or count of equivalent paths. Where two fragments meet, a constant is per site, and is to be multiplied by both coverages. The adsorbate's atoms vibrate harmonically on a rigid slab, with imaginary modes and those under 50 cm⁻¹ raised to that, which understates the entropy of what is loosely bound. They leave out the layer's own vibrations and the entropy of its arrangements.", "°C": [200, 300, 400], "forward": {"rev-vdW-DF2_zero_point_change_to_the_top_eV": -0.18, "rev-vdW-DF2_prefactor_over_the_top_at_300_°C_per_s": "3.5e+12", "log10_rate_constant_per_s": {"rev-vdW-DF2": [11.3, 11.6, 11.8], "r²SCAN+rVV10": [11.0, 11.3, 11.6], "optB88-vdW": [11.0, 11.3, 11.6], "RPBE": [9.7, 10.2, 10.6], "range": [1.6, 1.4, 1.2], "range_without_RPBE": [0.3, 0.3, 0.2]}}, "backward": {"rev-vdW-DF2_zero_point_change_to_the_top_eV": -0.11, "rev-vdW-DF2_prefactor_over_the_top_at_300_°C_per_s": "1.3e+13", "log10_rate_constant_per_s": {"rev-vdW-DF2": [-8.3, -4.5, -1.8], "r²SCAN+rVV10": [-11.5, -7.1, -4.0], "optB88-vdW": [-8.6, -4.8, -2.0], "RPBE": [-7.9, -4.2, -1.5], "range": [3.6, 2.9, 2.5], "range_without_RPBE": [3.2, 2.6, 2.2]}}, "from_the_gas": {"about": "Of an ideal gas that is trapped at every collision, and then either leaves or takes this step, on 15 sites a nm². It assumes a free way to where the path begins, which may be a ready hole in the layer, so the real chance may be orders of magnitude lower.", "collisions_per_site_and_s_at_10_Pa": [19000.0, 17000.0, 16000.0], "log10_chance_per_collision_if_the_way_in_is_free": {"rev-vdW-DF2": [-0.1, -0.3, -0.5], "r²SCAN+rVV10": [0.0, -0.1, -0.2], "optB88-vdW": [-0.1, -0.3, -0.5], "RPBE": [-7.4, -6.5, -5.9], "range": [7.4, 6.4, 5.7], "range_without_RPBE": [0.1, 0.2, 0.3]}}}, "in_rev-vdW-DF2": {"apart": {"H2O*": "O to 1 Mo", "H*": "H to 2 Mo", "OH*": "O to 2 Mo"}, "along_the_path": {"before": {"eV_against_the_top_on_the_structures_mesh": -0.21, "parting_O1–H2_Å": 1.01, "bonded": "O to 2 Mo"}, "top": {"eV_against_the_top_on_the_structures_mesh": 0.0, "parting_O1–H2_Å": 1.27, "bonded": "O to 2 Mo"}, "after": {"eV_against_the_top_on_the_structures_mesh": -1.8, "parting_O1–H2_Å": 3.22, "bonded": "O to 3 Mo; H to 2 Mo"}}, "at_the_top": {"bonds_to_the_slab_Å": {"O1–Mo(s)": [2.29, 2.33]}, "own_bonds_Å": {"O1–H3": 0.98}, "bader_charge_e": -0.44, "bader_charges_e": {"O1": -1.14, "H2": 0.16, "H3": 0.53}, "work_function_eV": {"the_layer_alone": 3.26, "with_it": 3.15}, "wavenumbers_cm-1": "1343i 198 206 334 483 593 665 1100 3449", "to_the_nearest_spectators_Å": ["H3–H(l) 2.46", "H3–H(l) 2.63", "H2–H(l) 2.77"], "structure_Å": "O1 0.00 0.00 0.60; H2 -0.89 -0.88 0.37; H3 0.07 0.31 1.53; Mo(s) 1.68 -0.28 -0.99; Mo(s) -0.30 1.64 -0.96; H(l) 2.41 -0.20 2.10; H(l) -2.21 -0.36 2.68; H(l) -0.18 -2.30 2.64"}}, "doubts": ["The barrier to getting through the layer from the gas has no estimate here, and may be what limits this step."], "run_times": ["a search for a fragment's layers with the learned potential PET-MAD (156 atoms): 4,475 s on 16 vCPUs (AMD EPYC).", "anneals by molecular dynamics, and relaxations with a learned potential, and not DFT (102 atoms): 119 s on one shared H100.", "relaxations with a learned potential, and not DFT (102 atoms): 2 s on one shared H100.", "rev-vdW-DF2 relaxation of a slab in our DFT code, 4 runs (102 atoms): 130 to 244 s each on 16 vCPUs (AMD EPYC, Intel Xeon).", "rev-vdW-DF2 single point on a slab in our DFT code, with a search for lower electronic states, 3 runs (102 to 105 atoms): 28 to 530 s each on 16 vCPUs (AMD EPYC, Intel Xeon).", "a search for a fragment's poses with the learned potential PET-MAD (69 atoms): 110 s on 16 vCPUs (AMD EPYC).", "a search for a step's saddles with the learned potential PET-MAD, 2 runs (69 to 105 atoms): 952 to 1,451 s each on 16 vCPUs (AMD EPYC).", "a search for a fragment's poses among spectators with the learned potential PET-MAD (105 atoms): 249 s on 16 vCPUs (AMD EPYC).", "rev-vdW-DF2 search for a saddle and its ends in our DFT code, with the learned potential PET-MAD choosing the steps (105 atoms): 1,091 s on 16 vCPUs (AMD EPYC).", "r²SCAN+rVV10 single point on a slab in our DFT code, with a search for lower electronic states, 2 runs (102 to 105 atoms): 165 to 228 s each on 16 vCPUs (AMD EPYC).", "optB88-vdW single point on a slab in our DFT code, with a search for lower electronic states, 2 runs (102 to 105 atoms): 60 to 95 s each on 16 vCPUs (AMD EPYC).", "RPBE single point on a slab in our DFT code, with a search for lower electronic states, 2 runs (102 to 105 atoms): 76 to 81 s each on 16 vCPUs (AMD EPYC, Intel Xeon).", "rev-vdW-DF2 force constants of an adsorbate by finite differences in our DFT code (105 atoms): 338 s on 16 vCPUs (AMD EPYC)."]}